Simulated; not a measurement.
{"formula": "C20H20N2O6", "space_group": "P-1", "property": "relaxed structure and formation energy", "method": {"name": "r²SCAN+rVV10", "program": "dft", "known_error": "On molecular and organic crystals with hydrogen in our tests, none with a Hubbard U, it put 14 formation energies 0.1 eV per atom below their measured enthalpies, and made volumes 5% too small, on average. Its competing phases and elements may have used any of our builds. Put on one zero, their energies agreed within 0.13 meV per atom in nine of ten, but about one magnetic run in fifty ended in another state."}, "notes": ["The hull is built from a list of measured and predicted phases of these elements, in the same method. Most of those were relaxed by a learned potential and then loosely by DFT, which in a few left the potential's cell as it was.", "The formation energy leaves out zero-point energy, which matters with so much hydrogen.", "The cohesive energy is relative to free atoms, and not to free molecules.", "An organic compound can lie far above the hull and still keep, since its bonds change only over high barriers.", "The groups are judged by their atoms' distances, and leave out bonds to metals.", "A label such as C1 counts that element's sites, in the structure's order.", "The formation energy is relative to graphite, H₂ molecules, O₂ molecules and N₂ molecules.", "Our list of phases has no other structure of this formula, so none was compared.", "In a crystal of molecules, the gap in r²SCAN+rVV10 was typically 35 to 45% narrower than by G₀W₀ in our tests."], "structure": {"cell": {"a": 3.669, "b": 10.542, "c": 10.846, "alpha": 99.23, "beta": 92.89, "gamma": 92.78}, "sites": [["C", "2i", -0.0058, 0.259, 0.1348], ["C", "2i", 0.0019, 0.1275, 0.0642], ["C", "2i", 0.0362, 0.501, 0.7221], ["C", "2i", 0.1012, 0.9766, 0.8779], ["C", "2i", 0.105, 0.1028, 0.9398], ["C", "2i", 0.1002, 0.3953, 0.3254], ["C", "2i", 0.1441, 0.6406, 0.9193], ["C", "2i", 0.1619, 0.5204, 0.847], ["C", "2i", 0.35, 0.1799, 0.7646], ["C", "2i", 0.4078, 0.8367, 0.5248], ["H", "2i", -0.038, 0.5914, 0.338], ["H", "2i", 0.1297, 0.1419, 0.6946], ["H", "2i", 0.1901, 0.9565, 0.7836], ["H", "2i", 0.2083, 0.4038, 0.4215], ["H", "2i", 0.2714, 0.4423, 0.8886], ["H", "2i", 0.2429, 0.659, 0.0162], ["H", "2i", 0.2801, 0.9109, 0.4788], ["H", "2i", 0.2766, 0.1839, 0.3241], ["H", "2i", 0.4614, 0.2713, 0.7443], ["H", "2i", 0.4369, 0.8891, 0.239], ["O", "2i", 0.2156, 0.2056, 0.8865], ["O", "2i", 0.363, 0.7226, 0.4827], ["O", "2i", 0.3937, 0.1121, 0.3742], ["N", "2i", 0.1123, 0.2787, 0.2565]], "relaxed_in": "r²SCAN+rVV10", "before_relaxation": {"source": "a measured one from the Crystallography Open Database", "space_group": "P-1", "cell": {"a": 3.821, "b": 10.675, "c": 10.985, "alpha": 98.93, "beta": 94.27, "gamma": 93.94}, "sites": [["C", "2i", 0.0045, 0.2561, 0.1338], ["C", "2i", 0.006, 0.1256, 0.0632], ["C", "2i", 0.0068, 0.5073, 0.7236], ["C", "2i", 0.0962, 0.9779, 0.8803], ["C", "2i", 0.1033, 0.1022, 0.9412], ["C", "2i", 0.1284, 0.3906, 0.3224], ["C", "2i", 0.135, 0.6449, 0.9185], ["C", "2i", 0.1416, 0.5267, 0.8464], ["C", "2i", 0.329, 0.1824, 0.7683], ["C", "2i", 0.3904, 0.8379, 0.5272], ["H", "2i", 0.002, 0.5732, 0.3289], ["H", "2i", 0.134, 0.1438, 0.7065], ["H", "2i", 0.174, 0.9606, 0.7976], ["H", "2i", 0.228, 0.3985, 0.4077], ["H", "2i", 0.235, 0.4587, 0.8812], ["H", "2i", 0.242, 0.6627, 0.0051], ["H", "2i", 0.276, 0.905, 0.4876], ["H", "2i", 0.316, 0.182, 0.32], ["H", "2i", 0.419, 0.2641, 0.7515], ["H", "2i", 0.477, 0.8738, 0.2336], ["O", "2i", 0.2087, 0.2062, 0.8895], ["O", "2i", 0.3648, 0.7279, 0.4815], ["O", "2i", 0.4263, 0.1105, 0.3698], ["N", "2i", 0.1334, 0.2753, 0.2539]]}}, "values": {"formation_energy_eV_per_atom": -0.262, "energy_above_hull_meV_per_atom": 215, "cohesive_energy_eV_per_atom": 5.0, "band_gap_eV": 2.15, "gap_is_direct": false, "least_direct_gap_eV": 2.63, "density_g_per_cm3": 1.55, "volume_Å3_per_atom": 8.6, "magnetic_order": "none", "covalent_groups_of_non_metals_per_formula_unit": {"C18H16N2O2": 1, "CH2O2": 2}, "dimensions_of_bonding": 0, "is_polar": false, "nearest_neighbours_Å": {"C–H": 1.08, "H–O": 1.09, "C–O": 1.22, "C–N": 1.34, "C–C": 1.39}, "neighbours": {"C1": "1 N at 1.35 Å and 2 C at 1.39 and 1.47 Å", "C2": "3 C (1 at 1.40, 1 at 1.41 and 1 at 1.47 Å)", "C3, C4, C7 and C8": "1 H at 1.08 Å and 2 C at 1.39 to 1.40 Å (C–C–C 118 to 122°)", "C5": "1 O at 1.36 Å and 2 C at 1.39 and 1.41 Å", "C6": "1 H at 1.08 Å, 1 N at 1.34 Å and 1 C at 1.39 Å (N–C–C 123°)", "C9": "3 H (2 at 1.09 and 1 at 1.10 Å) and 1 O at 1.42 Å", "C10": "1 H at 1.10 Å and 2 O at 1.22 and 1.31 Å (O–C–O 126°)", "H1, H2, H3, H4, H5, H6, H7, H9 and H10": "1 C at 1.08 to 1.10 Å", "H8": "1 O at 1.09 Å and 1 N at 1.47 Å", "O1": "2 C at 1.36 and 1.42 Å (118° apart)", "O2": "1 C at 1.22 Å", "O3": "1 H at 1.09 Å and 1 C at 1.31 Å", "N": "2 C at 1.34 and 1.35 Å (C–N–C 120°) and 1 H at 1.47 Å"}, "lowest_mixture_of_other_formulas": [{"formula": "C", "share_of_atoms": 0.406}, {"formula": "NH3·H2O", "space_group": "Pbca", "share_of_atoms": 0.292, "formation_energy_eV_per_atom": -0.675}, {"formula": "H2O", "space_group": "R-3", "share_of_atoms": 0.25, "formation_energy_eV_per_atom": -1.067, "structure_is_from": "the Materials Project"}, {"formula": "CH4", "space_group": "I-43m", "share_of_atoms": 0.052, "formation_energy_eV_per_atom": -0.258, "structure_is_from": "the Materials Project"}], "energy_above_that_mixture_meV_per_atom": 215}, "measured": ["Measured at 150 K: a = 3.821 Å, b = 10.675 Å, c = 10.985 Å, α = 98.93°, β = 94.27° and γ = 93.94° (Journal of the American Chemical Society, 2002; COD 4114818). The relaxed volume is 6.2% smaller. In the measured cell, the relaxed fractional coordinates put every atom but H within 0.14 Å of its measured place, and every H within 0.27 Å. A measured place of H is often rough, above all where it was found with X-rays, which hardly see H and put it too near the atom that it is bonded to.", "Measured: volume 9.17 Å³/atom (150 K, diffraction)."], "notes_on_the_results": {"notes": ["DFT reaches this structure both by itself and after a learned potential has taken the relaxation's first steps. No distortion of lower symmetry was looked for, except any that an order of spins or orbitals brings, so the crystal may be unstable against one.", "Its volume ends 6% smaller than in the measured structure from which it began. The calculation leaves out thermal and zero-point expansion.", "The strongest bonds, judged by their lengths, form separate C₂₀H₂₀O₆N₂ groups, and the shortest contact between those is H–H at 2.26 Å. Between atoms other than H it is C–O at 3.12 Å.", "No moments survive from a start with parallel spins.", "The band gap is indirect, from the zone-boundary point k = (0, 0.5, 0) to the zone-boundary point k = (0.5, −0.5, 0). The least direct gap lies at the zone-boundary point k = (0, 0.5, 0). Here k is in the reciprocal axes of the conventional cell."]}, "run_times": {"relaxation_and_ground_state": ["The learned potential PET-MAD, first guess at the structure, which DFT may not use (48 atoms): 33 s on 4 vCPUs (AMD EPYC).", "r²SCAN+rVV10 single point, 2 runs (48 atoms, spin-polarised): 11 s (24 k-points) and 12 s (20 k-points) on 16 vCPUs (AMD EPYC).", "r²SCAN+rVV10 relaxation, 5 runs (48 atoms): from 13 s (24 k-points, 2 steps) to 36 s (20 k-points, 17 steps) on 16 vCPUs, summing to 1.8 min.", "r²SCAN+rVV10 single point with band energies, 3 runs (48 atoms, 24 k-points): from 9 s (bands at 15 k-points) to 19 s (bands at 123 k-points) on 16 vCPUs, summing to 40 s.", "Together these used 47 vCPU-minutes."]}}